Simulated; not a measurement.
{"formula": "KGaP2O7", "space_group": "P2_1/c", "property": "refractive index and optical absorption", "method": {"name": "r²SCAN by independent particles, moved to HSE06's gap, without excitons, local fields, phonons or spin–orbit coupling", "program": "dft", "known_error": "In our tests on 54 crystals with direct gaps over 1.2 eV, it missed the refractive index measured below the gap by 3% on average, while Abbe numbers were about a quarter too high, and absorption near the edge was often only half the measured."}, "notes": ["The onsets share the error of HSE06's gap. In our tests on 19 crystals other than halides to which it gave over 6 eV, HSE06 missed the measured gap, mostly an edge of absorption, by 0.65 eV on average, and was usually too narrow.", "The remaining notes are on the crystal's structure and ground state.", "The gap in r²SCAN is typically 20 to 30% too narrow, by our tests."], "structure": {"cell": {"a": 7.328, "b": 9.856, "c": 8.182, "beta": 106.81}, "sites": [["K", "4e", 0.1753, 0.1788, 0.0544], ["Ga", "4e", 0.2368, 0.5999, 0.2608], ["P", "4e", 0.1311, 0.5966, 0.8316], ["P", "4e", 0.4408, 0.6358, 0.6915], ["O", "4e", 0.0055, 0.5058, 0.2785], ["O", "4e", 0.0811, 0.737, 0.7533], ["O", "4e", 0.1424, 0.592, 0.0163], ["O", "4e", 0.3196, 0.6049, 0.5122], ["O", "4e", 0.3386, 0.5573, 0.8149], ["O", "4e", 0.3586, 0.0781, 0.7652], ["O", "4e", 0.4526, 0.7148, 0.2434]], "relaxed_in": "r²SCAN", "starting_structure": "a calculated one from the Materials Project"}, "values": {"refractive_index_at_long_wavelengths": 1.59, "electronic_permittivity": 2.53, "refractive_index_at_589_nm": 1.6, "birefringence_at_long_wavelengths": 0.009, "birefringence_at_589_nm": 0.009, "abbe_number": 82, "onset_of_direct_absorption_at_1_per_μm_eV": 7.67, "onset_above_band_gap_eV": 0.98, "onset_of_direct_absorption_at_10_per_μm_eV": 8.46, "direct_absorption_at_589_nm_per_μm": 0, "efficiency_of_an_ideal_solar_cell_0.5_μm_thick_by_direct_absorption_percent": 0.0}, "ground_state": {"method": "r²SCAN", "program": "dft", "energy_above_hull_meV_per_atom": 0, "magnetic_order": "none"}, "notes_on_the_results": {"notes": ["Every transition is moved up by 1.21 eV, which makes the least direct gap 6.81 eV, as in HSE06. The band gap in HSE06 is 6.69 eV, and without phonons nothing is absorbed between the two.", "The transition across r²SCAN's least direct gap, at Γ, is forbidden or nearly so: its Kane energy 2|p|²/m is under 0.01 eV. The first transition at that point whose mean Kane energy is 1 eV or more lies 1.55 eV higher.", "Direct absorption that is under 1 per μm, but can still matter in a thick piece, begins at the least direct gap of 6.81 eV.", "Some polarisation reaches 1 per μm at 7.47 eV, and at 7.86 eV all of them do, a spread of 0.38 eV. The first polarisation lies along b and the last at 13° from c, 90° apart.", "Up to 14 eV, the mean ε₂, smoothed by 0.1 eV, has a peak of 3.2 at 11.7 eV."]}, "run_times": {"this_property": ["HSE06 single point with band energies (44 atoms, 12 k-points, bands at 6 k-points): 36 s on 16 vCPUs (AMD EPYC).", "r²SCAN single point with independent-particle optics (44 atoms, 36 k-points, 281 bands, k·p interpolation between the k-points): 52 s on 16 vCPUs (AMD EPYC).", "r²SCAN single point with independent-particle optics (44 atoms, 36 k-points, 1 k-point for the optics, 87 empty bands): 23 s on 16 vCPUs (AMD EPYC).", "Together these used 30 vCPU-minutes."]}}